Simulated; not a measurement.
{"formula": "BaIrCuGa", "space_group": "R3m", "property": "Bader charges", "method": {"name": "r²SCAN, with Bader's analysis of the density", "program": "our DFT code", "known_error": "In our tests on over 100 crystals, our DFT code's and VASP's mean charges of an element differed by 0.01 e in the median, and by about 0.3 e at most, in perchlorates, where our DFT code's match a calculation with all the electrons."}, "notes": ["A Bader charge is not an oxidation state: in a salt it's usually smaller, and in an alloy it also counts how the atoms share the space.", "Our own script averages the atoms' charges, and gives any maximum of the density on a bond between two like atoms of a non-metal or metalloid to those atoms.", "Electrons between the atoms, as in an electride, count as an atom's unless the density has a maximum there.", "The values leave out spin–orbit coupling."], "structure": {"cell": {"a": 4.351, "c": 16.766}, "sites": [["Ba", "3a", 0, 0, 0], ["Ir", "3a", 0, 0, 0.19], ["Cu", "3a", 0, 0, 0.8172], ["Ga", "3a", 0, 0, 0.5146]], "relaxed_in": "r²SCAN", "starting_structure": "a calculated one from the Alexandria database"}, "values": {"mean_charges_e": {"Ba": 1.23, "Ir": -1.33, "Cu": -0.15, "Ga": 0.25}, "mean_basin_volumes_Å3": {"Ba": 29.1, "Ir": 27.1, "Cu": 17.4, "Ga": 18.1}}, "ground_state": {"method": "r²SCAN", "program": "our DFT code", "energy_above_hull_meV_per_atom": 47, "magnetic_order": "none"}, "run_times": {"this_property": ["Our DFT code, r²SCAN single point with Bader charges (4 atoms, 2,560 k-points): 41 s on 4 vCPUs (AMD EPYC)."]}}